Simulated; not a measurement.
{"material": "amorphous SiO₂/largely crystalline HfO₂ with an oxide layer of In, at 3.6×10¹⁴ cations/cm²", "family": "thinner and thicker dipole layers between amorphous silica and largely crystalline hafnia", "design": {"dopant": "In", "codopant": null, "share": 50, "cations": 4}, "added_cations_1e14_per_cm2": {"In": 3.63}, "method": "Learned potentials made this structure. NEP89 quenched the two films, and PET-MAD relaxed them, and then, with every mass set to 25 u, melted the middle of the stack at 5000 K, held it at 3200 K for 4.5 ps, cooled it to 1400 K in 9 ps and then to 100 K, and relaxed it. r²SCAN at 500 eV (PAW, Γ point, dipole correction) then relaxed it for up to 12 steps, towards 0.12 eV/Å. Atoms tagged 0 stayed where the potentials put them, and those tagged 2 moved as one body. The undoped stacks' and crystalline oxides' values were calculated beforehand in the DFT code, with the same PAW files. A threshold shift is the vacuum step of a blank, which is the same stack with a layer of HfO₂, less this stack's. The blank's layer has as many cations as this one. What HSE06 adds to the blank is taken from a blank with eight. No cell was tested for whether bonds still join the silica to the hafnia.", "check_against_measurements": "At this dose the method failed its check. With La, Al and Y, mean shifts from the blank were 0.165 V off, where predicting no shift gives 0.166, though the three came out in the measured order. From the stack with no layer, which wasn't the check's zero, they were 0.05 V off. The measured values were interpolated or scaled from other doses, and the other elements and quantities are unchecked at this one. No measured shift was compared for In.", "limits": "There is no silicon channel, gate metal or fixed charge, and the layer was put at the interface by hand. The potentials have no explicit long-range electrostatics. PET-MAD's energies favour large dipoles more than r²SCAN's do, so it probably exaggerates differences between layers. The slab's free faces can set its gap. The melt's height is fixed by an assumed volume for each oxide, which the added thickness mostly repeats.", "note": "This is one small glass. Its step scatters from glass to glass by 0.6 to 1.2 V, depending on the layer, so only the mean of many is a prediction. A state's shares are as the DFT code divides it among the atoms, and another division would give other shares.", "zero_of_the_shifts": "The blank only adds HfO₂ to HfO₂, which should shift nothing, yet its vacuum step lies 0.21 ± 0.05 V from that of the stack with no layer, for an unknown cause. So the zero of these shifts is unsure by about that much, and those from the blank were mostly more negative than the measured ones. This layer's mean shift is negative from the blank and positive from the stack with no layer, so the calculation doesn't show which way it moves a threshold.", "threshold_shift_of_all_cells_V": {"mean": -0.152, "standard_error": 0.062, "cells": 127, "mean_from_the_stack_with_no_layer": 0.06}, "r2SCAN": {"vacuum_step_hafnia_less_silica_eV": -1.638, "slab_gap_eV": 3.756, "highest_filled_state_shares": {"O": 0.95, "Si": 0.0, "Hf": 0.05, "In": 0.0}, "lowest_empty_state_shares": {"O": 0.53, "Si": 0.03, "Hf": 0.15, "In": 0.29}, "threshold_shift_V": -0.237, "largest_force_left_eV_per_angstrom": 0.118, "dopants": {"In": {"effective_coordination_number": 4.68, "oxygen_bond_angstrom": 2.123, "share_of_its_oxygens_on_Si": 0.47, "share_of_its_oxygens_on_Hf": 0.82}}, "Si_O_Si_bridges": 41, "oxygens_on_one_Si": 14, "O_O_bonds": 0}, "structure_from_the_learned_potentials": {"cell_angstrom": [10.5, 10.5, 28.0], "elements": "O Si Si Si O O O Si O O O Si Si O Si O Si Si Si O Si O O Si O O O Si Si O O O O O Si O O Si O O Si O O O O Si O O Si O O O O Si O Si O O O Si Si O O Si O O O O O O O O Hf O O Hf O O O O Hf O O Hf Hf O Hf O O O Hf O Hf O O O O O Hf O Hf O O O Hf O O Hf O O Hf Hf O O Hf O O O O Hf Hf O O O O Hf O Hf O O Hf O O O Hf O O O Hf O Hf O O Hf In O O In O O In O In O", "tags": "1110001111100100011011100101100111000101100000110010101100000111001000012121221112122112221111122121211122121111212222112211112222121122222211211111111111", "positions_angstrom": [[5.822, 4.662, 11.602], [4.247, 4.737, 11.359], [6.71, 6.956, 9.203], [1.159, 3.825, 6.067], [6.919, 7.622, 6.083], [6.469, 1.469, 6.304], [10.165, 4.089, 9.975], [0.113, 2.667, 10.627], [5.556, 3.029, 16.305], [9.995, 1.312, 9.969], [4.087, 9.044, 11.174], [8.874, 3.632, 6.392], [10.361, 4.846, 8.568], [2.129, 1.362, 12.791], [3.841, 4.795, 5.871], [1.033, 4.197, 7.654], [7.846, 0.888, 6.982], [7.176, 1.238, 10.024], [4.346, 10.307, 10.167], [4.77, 3.497, 5.472], [7.186, 4.326, 10.782], [1.171, 10.166, 10.954], [10.324, 0.208, 13.288], [8.081, 8.376, 6.967], [1.217, 0.791, 8.304], [10.241, 2.746, 12.207], [1.856, 8.238, 7.485], [1.256, 3.027, 15.914], [0.446, 0.024, 9.52], [8.982, 2.022, 6.686], [10.392, 9.069, 8.936], [5.601, 7.794, 13.024], [5.987, 7.543, 10.484], [8.191, 4.128, 12.039], [2.26, 1.358, 7.201], [3.602, 4.779, 7.47], [3.718, 9.927, 8.694], [5.899, 3.948, 14.962], [2.317, 4.683, 5.278], [7.055, 2.893, 9.99], [2.826, 2.206, 11.609], [7.567, 8.204, 8.526], [1.594, 2.268, 6.052], [10.159, 4.002, 5.441], [4.715, 6.122, 5.549], [6.066, 3.047, 6.355], [3.856, 6.308, 11.579], [5.88, 0.261, 10.038], [0.318, 7.854, 7.96], [0.245, 6.421, 8.734], [3.666, 7.491, 15.197], [8.157, 9.908, 6.425], [2.04, 9.336, 13.424], [4.162, 3.597, 8.412], [7.823, 1.093, 11.527], [4.856, 7.664, 11.624], [7.372, 3.883, 5.831], [3.384, 2.216, 8.013], [7.768, 0.681, 8.567], [3.17, 9.232, 7.318], [5.41, 7.195, 6.559], [3.99, 4.173, 9.87], [7.461, 5.588, 9.751], [1.276, 10.473, 12.578], [5.585, 6.609, 8.074], [2.811, 0.039, 6.425], [3.751, 1.182, 10.798], [9.612, 7.793, 6.839], [8.996, 4.578, 7.715], [4.389, 8.449, 6.627], [5.712, 3.369, 7.927], [1.599, 6.706, 16.747], [4.182, 10.451, 22.293], [1.871, 5.154, 19.091], [5.654, 10.452, 20.908], [4.471, 10.491, 18.591], [2.89, 8.708, 22.665], [8.175, 6.95, 20.714], [4.528, 10.447, 14.742], [6.938, 8.732, 19.087], [9.784, 0.048, 15.185], [8.178, 3.451, 20.715], [9.079, 8.771, 15.198], [4.182, 3.451, 22.296], [6.766, 5.204, 21.199], [6.09, 0.095, 17.359], [1.104, 10.411, 17.829], [5.65, 6.952, 20.906], [0.083, 1.701, 22.716], [0.083, 8.702, 22.718], [8.222, 2.296, 13.061], [1.573, 3.954, 14.582], [6.174, 3.305, 18.308], [9.527, 0.034, 17.555], [0.199, 3.754, 16.888], [2.929, 10.452, 20.707], [5.33, 8.7, 22.721], [1.454, 8.773, 18.94], [9.434, 3.451, 22.296], [3.092, 10.406, 17.215], [1.516, 5.206, 21.194], [1.509, 1.65, 18.954], [0.918, 1.426, 15.898], [7.913, 3.223, 17.472], [1.52, 1.703, 21.192], [0.398, 6.954, 20.903], [0.131, 6.36, 14.014], [6.77, 1.701, 21.201], [4.118, 5.983, 17.701], [6.895, 1.603, 19.175], [3.017, 9.34, 15.141], [8.876, 4.404, 16.303], [5.654, 3.452, 20.909], [6.419, 5.186, 18.979], [1.518, 8.704, 21.191], [0.403, 10.453, 20.902], [0.081, 5.203, 22.718], [5.328, 5.203, 22.722], [8.034, 0.959, 14.768], [2.585, 3.279, 18.631], [9.432, 6.952, 22.295], [8.18, 10.445, 20.715], [4.253, 8.438, 18.703], [7.066, 5.037, 15.255], [4.328, 2.18, 18.675], [7.806, 10.429, 18.554], [2.927, 3.454, 20.711], [9.437, 10.449, 22.295], [8.141, 5.204, 22.669], [8.143, 1.704, 22.67], [10.398, 7.371, 15.661], [2.887, 5.208, 22.665], [0.997, 9.311, 16.052], [2.719, 3.395, 16.647], [6.768, 8.702, 21.199], [2.923, 6.961, 20.709], [0.402, 3.454, 20.903], [2.891, 1.704, 22.664], [4.179, 6.953, 22.294], [5.331, 1.701, 22.721], [2.569, 6.992, 18.511], [9.224, 6.282, 16.728], [8.141, 8.701, 22.672], [5.804, 7.071, 18.31], [5.742, 6.899, 14.786], [4.655, 4.944, 14.602], [3.461, 3.588, 12.227], [6.044, 1.031, 15.383], [1.713, 2.682, 10.524], [6.379, 7.513, 16.58], [10.475, 4.513, 13.29], [9.211, 3.434, 14.546], [2.921, 5.478, 15.637], [6.331, 2.773, 13.904]]}, "structure_after_r2SCAN": {"cell_angstrom": [10.5, 10.5, 28.0], "elements": "O Si Si Si O O O Si O O O Si Si O Si O Si Si Si O Si O O Si O O O Si Si O O O O O Si O O Si O O Si O O O O Si O O Si O O O O Si O Si O O O Si Si O O Si O O O O O O O O Hf O O Hf O O O O Hf O O Hf Hf O Hf O O O Hf O Hf O O O O O Hf O Hf O O O Hf O O Hf O O Hf Hf O O Hf O O O O Hf Hf O O O O Hf O Hf O O Hf O O O Hf O O O Hf O Hf O O Hf In O O In O O In O In O", "tags": "1110001111100100011011100101100111000101100000110010101100000111001000012121221112122112221111122121211122121111212222112211112222121122222211211111111111", "positions_angstrom": [[5.794, 4.617, 11.66], [4.222, 4.688, 11.374], [6.713, 6.941, 9.205], [1.159, 3.825, 6.067], [6.919, 7.622, 6.083], [6.469, 1.469, 6.304], [10.158, 4.121, 9.984], [0.063, 2.652, 10.55], [5.356, 2.675, 16.085], [9.92, 1.358, 9.819], [4.041, 9.016, 11.178], [8.874, 3.632, 6.392], [10.361, 4.846, 8.568], [1.959, 1.356, 12.797], [3.841, 4.795, 5.871], [1.033, 4.197, 7.654], [7.846, 0.888, 6.982], [7.126, 1.207, 9.989], [4.291, 10.29, 10.181], [4.77, 3.497, 5.472], [7.168, 4.29, 10.845], [1.005, 10.23, 10.951], [9.981, 0.31, 13.174], [8.081, 8.376, 6.967], [1.217, 0.791, 8.304], [10.148, 2.622, 12.103], [1.856, 8.238, 7.485], [1.073, 2.709, 15.669], [0.375, 0.049, 9.474], [8.982, 2.022, 6.686], [10.392, 9.069, 8.936], [5.591, 7.728, 12.979], [5.957, 7.561, 10.451], [8.166, 4.05, 12.107], [2.26, 1.358, 7.201], [3.602, 4.779, 7.47], [3.718, 9.927, 8.694], [5.82, 3.627, 14.794], [2.317, 4.683, 5.278], [7.032, 2.862, 10.044], [2.724, 2.166, 11.62], [7.567, 8.204, 8.526], [1.594, 2.268, 6.052], [10.159, 4.002, 5.441], [4.715, 6.122, 5.549], [6.066, 3.047, 6.355], [3.836, 6.269, 11.548], [5.798, 0.289, 9.988], [0.318, 7.854, 7.96], [0.245, 6.421, 8.734], [3.435, 7.212, 14.923], [8.157, 9.908, 6.425], [1.604, 9.332, 13.423], [4.162, 3.597, 8.412], [7.803, 0.905, 11.431], [4.822, 7.632, 11.585], [7.372, 3.883, 5.831], [3.384, 2.216, 8.013], [7.768, 0.681, 8.567], [3.17, 9.232, 7.318], [5.41, 7.195, 6.559], [4.004, 4.146, 9.876], [7.43, 5.568, 9.81], [1.001, 10.545, 12.56], [5.585, 6.609, 8.074], [2.811, 0.039, 6.425], [3.664, 1.118, 10.864], [9.612, 7.793, 6.839], [8.996, 4.578, 7.715], [4.389, 8.449, 6.627], [5.712, 3.369, 7.927], [1.404, 6.402, 16.512], [3.852, 10.021, 22.052], [1.583, 4.767, 18.856], [5.324, 10.022, 20.668], [4.276, 10.135, 18.37], [2.559, 8.279, 22.425], [7.844, 6.52, 20.473], [4.217, 10.176, 14.566], [6.612, 8.361, 18.857], [9.594, -0.276, 15.101], [7.847, 3.021, 20.474], [8.853, 8.464, 14.99], [3.852, 3.022, 22.055], [6.436, 4.774, 20.959], [5.831, -0.326, 17.049], [0.843, 9.978, 17.747], [5.319, 6.523, 20.665], [-0.247, 1.271, 22.476], [-0.248, 8.273, 22.478], [8.293, 1.919, 13.036], [1.273, 3.813, 14.452], [5.864, 2.887, 18.085], [9.28, -0.319, 17.377], [0.136, 3.276, 16.895], [2.598, 10.023, 20.467], [5.0, 8.27, 22.481], [1.136, 8.306, 18.762], [9.104, 3.021, 22.056], [2.807, 9.995, 17.067], [1.185, 4.776, 20.954], [1.17, 1.232, 18.772], [0.749, 1.105, 15.619], [7.677, 2.781, 17.404], [1.189, 1.274, 20.952], [0.068, 6.525, 20.663], [-0.046, 6.266, 13.795], [6.439, 1.272, 20.961], [3.861, 5.605, 17.431], [6.462, 1.107, 18.934], [2.743, 9.065, 15.026], [8.75, 3.966, 16.31], [5.324, 3.023, 20.668], [6.106, 4.762, 18.764], [1.188, 8.274, 20.951], [0.073, 10.024, 20.662], [-0.25, 4.773, 22.478], [4.997, 4.773, 22.481], [7.852, 0.66, 14.719], [2.165, 2.891, 18.331], [9.102, 6.522, 22.055], [7.85, 10.016, 20.475], [3.974, 8.042, 18.489], [7.008, 4.627, 15.22], [3.978, 1.764, 18.415], [7.506, 10.024, 18.293], [2.596, 3.024, 20.471], [9.106, 10.02, 22.054], [7.81, 4.774, 22.429], [7.813, 1.274, 22.43], [10.159, 7.06, 15.521], [2.556, 4.778, 22.424], [0.712, 8.964, 15.959], [2.572, 3.039, 16.374], [6.437, 8.272, 20.958], [2.592, 6.532, 20.469], [0.071, 3.024, 20.663], [2.56, 1.275, 22.424], [3.849, 6.524, 22.053], [5.0, 1.272, 22.481], [2.316, 6.595, 18.289], [9.102, 5.863, 16.602], [7.81, 8.272, 22.431], [5.518, 6.658, 18.115], [5.539, 6.634, 14.624], [4.597, 4.678, 14.452], [3.402, 3.539, 12.212], [5.807, 0.708, 15.113], [1.665, 2.65, 10.492], [6.196, 7.12, 16.431], [10.1, 4.438, 13.143], [9.176, 3.116, 14.535], [2.75, 5.159, 15.402], [6.274, 2.464, 13.725]]}, "run_times": ["melt and quench of 2 cells with the learned potential PET-MAD, 64 runs (154 atoms): 1,990 to 5,156 s each on 4 vCPUs (AMD EPYC, Intel Xeon).", "r²SCAN relaxation, 127 runs (154 atoms): 94 to 569 s each on 16 vCPUs (AMD EPYC, Intel Xeon).", "HSE06 single point, 4 runs (154 atoms): 332 to 412 s each on 16 vCPUs (AMD EPYC)."]}